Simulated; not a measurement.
{"formula": "La2Pd9Sn4", "space_group": "P-3m1", "property": "Bader charges", "method": {"name": "r²SCAN, with Bader's analysis of the density", "program": "our DFT code", "known_error": "In our tests on over 100 crystals, our DFT code's and VASP's mean charges of an element differed by 0.01 e in the median, and by about 0.3 e at most, in perchlorates, where our DFT code's match a calculation with all the electrons."}, "notes": ["Sites are numbered by element in the order of the structure's list, and are given only where an element's atoms differ by 0.05 e or more.", "A Bader charge is not an oxidation state: in a salt it's usually smaller, and in an alloy it also counts how the atoms share the space.", "Our own script averages the atoms' charges, and gives any maximum of the density on a bond between two like atoms of a non-metal or metalloid to those atoms.", "Electrons between the atoms, as in an electride, count as an atom's unless the density has a maximum there.", "The values leave out spin–orbit coupling."], "structure": {"cell": {"a": 4.541, "c": 16.794}, "sites": [["La", "2d", "1/3", "2/3", 0.2529], ["Pd", "1a", 0, 0, 0], ["Pd", "2c", 0, 0, 0.1624], ["Pd", "2c", 0, 0, 0.3564], ["Pd", "2d", "1/3", "2/3", 0.0611], ["Pd", "2d", "1/3", "2/3", 0.4453], ["Sn", "2d", "1/3", "2/3", 0.6023], ["Sn", "2d", "1/3", "2/3", 0.8967]], "relaxed_in": "r²SCAN", "starting_structure": "a calculated one from the Alexandria database"}, "values": {"mean_charges_e": {"La": 1.6, "Pd": -0.56, "Sn": 0.46}, "charges_of_unlike_sites_e": {"Pd1": -0.19, "Pd2": -0.74, "Pd3": -0.77, "Pd4": -0.46, "Pd5": -0.45}, "mean_basin_volumes_Å3": {"La": 21.4, "Pd": 19.8, "Sn": 19.7}}, "ground_state": {"method": "r²SCAN", "program": "our DFT code", "energy_above_hull_meV_per_atom": 98, "magnetic_order": "none"}, "run_times": {"this_property": ["Our DFT code, r²SCAN single point with Bader charges (15 atoms, 363 k-points): 25 s on 16 vCPUs (Intel Xeon)."]}}